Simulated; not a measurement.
{"series": "Core levels after adsorption of SiH2I2 on bare silicides and aluminides", "what_changes": "the compound", "about": "These values are gathered from the members' own records, and the series may have further members that aren't given here. A pair of members is compared in the methods that have both. The methods disagree on it if two put it in opposite orders, each by more than any stated margin, and it's otherwise too close to tell if one is within that margin. Signs are counted likewise. A percentage is null where the mean size is within the margin. Agreement between methods doesn't show that they're right.", "quantities": [{"quantity": "Si 2p3/2 binding energy from the Fermi level, in eV", "methods_and_checks": ["Plane-wave PAW DFT in VASP 6.6.1, as the difference of total energies with and without a core hole, corrected on a surface for the hole's periodic images. Each functional takes the same structure, which r²SCAN+rVV10 in our DFT code relaxed, mostly from a learned potential's proposal. Each element's binding energies are tied to one measured line, so the functionals' agreement on their size shows little, and it's their changes between members that test them. The runs have a frozen core, and on our test molecules r²SCAN's 2p shifts of Al, Si, P and S were on average 6 to 7% larger than all-electron PySCF's, by up to 0.6 eV, and some metals' were off by as large a share or more. A small shift whose initial- and final-state parts nearly cancel can be off by a larger one. A member with unlike atoms of an element gives the sort that its note names. Unless the quantity names an element, that atom can be of another element from one member to the next, as the one that binds comes first. Outside metals each face has its own zero, its vacuum level, so a change of binding energy between faces includes that of their potentials, and spectra wouldn't show it as it stands. Members can differ in their site and coverage, and their own records have the known errors."], "members": [{"member": "bare C54-TiSi₂(001)", "note": "2p3/2 of Si in SiH2I2, bonded to 2 H and 2 I; its sort is unchecked against measurements", "r²SCAN": 101.13, "RPBE": 101.02, "PBEsol": 101.07}, {"member": "bare CoSi₂(111), ending in a Si–Co–Si trilayer", "note": "2p3/2 of Si in SiH2I2, bonded to 2 H and 2 I; its sort is unchecked against measurements", "r²SCAN": 101.03, "RPBE": 100.95, "PBEsol": 100.99}, {"member": "bare NiSi(010), in the setting Pnma, whose b is the shortest axis", "note": "2p3/2 of Si in SiH2I2, bonded to 2 H and I, and to Si of the surface; its own record has a doubt; its sort is unchecked against measurements", "r²SCAN": 100.43, "RPBE": 100.41, "PBEsol": 100.42}, {"member": "bare NiAl(110)", "note": "2p3/2 of Si in SiH2I2, bonded to 2 H, and to 2 Ni of the surface; its own record has a doubt; its sort is unchecked against measurements", "r²SCAN": 100.17, "RPBE": 100.19, "PBEsol": 100.23}, {"member": "bare RuAl(110)", "note": "2p3/2 of Si in SiH2I2, bonded to 2 H and 2 I; its sort is unchecked against measurements", "r²SCAN": 101.15, "RPBE": 101.04, "PBEsol": 101.08}], "agreement": {"margin": 0.1, "all methods": {"on_each_member's_sign": {"agree": 5, "disagree": 0}, "on_each_pair's_order": {"agree": 7, "disagree": 0, "too_close_to_tell": 3}}, "RPBE against r²SCAN": {"on_each_member's_sign": {"agree": 5, "disagree": 0}, "on_each_pair's_order": {"agree": 7, "disagree": 0, "too_close_to_tell": 3}, "mean_difference": -0.06, "mean_absolute_difference_as_percent_of_the_mean_size": 0.1, "mean_absolute_difference_in_changes_between_members_as_percent_of_their_mean_size": 13.2}, "PBEsol against r²SCAN": {"on_each_member's_sign": {"agree": 5, "disagree": 0}, "on_each_pair's_order": {"agree": 7, "disagree": 0, "too_close_to_tell": 3}, "mean_difference": -0.024, "mean_absolute_difference_as_percent_of_the_mean_size": 0.0, "mean_absolute_difference_in_changes_between_members_as_percent_of_their_mean_size": 11.7}}}, {"quantity": "shift from free SiH2I2's Si bonded to 2 H and 2 I, in eV", "methods_and_checks": ["Plane-wave PAW DFT in VASP 6.6.1, as the difference of total energies with and without a core hole, corrected on a surface for the hole's periodic images. Each functional takes the same structure, which r²SCAN+rVV10 in our DFT code relaxed, mostly from a learned potential's proposal. Each element's binding energies are tied to one measured line, so the functionals' agreement on their size shows little, and it's their changes between members that test them. The runs have a frozen core, and on our test molecules r²SCAN's 2p shifts of Al, Si, P and S were on average 6 to 7% larger than all-electron PySCF's, by up to 0.6 eV, and some metals' were off by as large a share or more. A small shift whose initial- and final-state parts nearly cancel can be off by a larger one. A member with unlike atoms of an element gives the sort that its note names. Unless the quantity names an element, that atom can be of another element from one member to the next, as the one that binds comes first. Outside metals each face has its own zero, its vacuum level, so a change of binding energy between faces includes that of their potentials, and spectra wouldn't show it as it stands. Members can differ in their site and coverage, and their own records have the known errors."], "members": [{"member": "bare C54-TiSi₂(001)", "note": "2p3/2 of Si in SiH2I2, bonded to 2 H and 2 I; counted from free SiH2I2's Si bonded to 2 H and 2 I; its sort is unchecked against measurements", "r²SCAN": -3.14, "RPBE": -3.17, "PBEsol": -3.05}, {"member": "bare CoSi₂(111), ending in a Si–Co–Si trilayer", "note": "2p3/2 of Si in SiH2I2, bonded to 2 H and 2 I; counted from free SiH2I2's Si bonded to 2 H and 2 I; its sort is unchecked against measurements", "r²SCAN": -1.7, "RPBE": -1.84, "PBEsol": -1.78}, {"member": "bare NiSi(010), in the setting Pnma, whose b is the shortest axis", "note": "2p3/2 of Si in SiH2I2, bonded to 2 H and I, and to Si of the surface; counted from free SiH2I2's Si bonded to 2 H and 2 I; its own record has a doubt; its sort is unchecked against measurements", "r²SCAN": -2.87, "RPBE": -2.9, "PBEsol": -2.81}, {"member": "bare NiAl(110)", "note": "2p3/2 of Si in SiH2I2, bonded to 2 H, and to 2 Ni of the surface; counted from free SiH2I2's Si bonded to 2 H and 2 I; its own record has a doubt; its sort is unchecked against measurements", "r²SCAN": -3.03, "RPBE": -3.04, "PBEsol": -2.93}, {"member": "bare RuAl(110)", "note": "2p3/2 of Si in SiH2I2, bonded to 2 H and 2 I; counted from free SiH2I2's Si bonded to 2 H and 2 I; its sort is unchecked against measurements", "r²SCAN": -2.13, "RPBE": -2.22, "PBEsol": -2.09}], "agreement": {"margin": 0.1, "all methods": {"on_each_member's_sign": {"agree": 5, "disagree": 0}, "on_each_pair's_order": {"agree": 10, "disagree": 0}}, "RPBE against r²SCAN": {"on_each_member's_sign": {"agree": 5, "disagree": 0}, "on_each_pair's_order": {"agree": 10, "disagree": 0}, "mean_difference": -0.06, "mean_absolute_difference_as_percent_of_the_mean_size": 2.3, "mean_absolute_difference_in_changes_between_members_as_percent_of_their_mean_size": 8.5}, "PBEsol against r²SCAN": {"on_each_member's_sign": {"agree": 5, "disagree": 0}, "on_each_pair's_order": {"agree": 10, "disagree": 0}, "mean_difference": 0.042, "mean_absolute_difference_as_percent_of_the_mean_size": 2.9, "mean_absolute_difference_in_changes_between_members_as_percent_of_their_mean_size": 10.8}}}, {"quantity": "I 3d5/2 binding energy from the Fermi level, in eV", "methods_and_checks": ["Plane-wave PAW DFT in VASP 6.6.1, as the difference of total energies with and without a core hole, corrected on a surface for the hole's periodic images. Each functional takes the same structure, which r²SCAN+rVV10 in our DFT code relaxed, mostly from a learned potential's proposal. Each element's binding energies are tied to one measured line, so the functionals' agreement on their size shows little, and it's their changes between members that test them. The runs have a frozen core, and on our test molecules r²SCAN's 2p shifts of Al, Si, P and S were on average 6 to 7% larger than all-electron PySCF's, by up to 0.6 eV, and some metals' were off by as large a share or more. A small shift whose initial- and final-state parts nearly cancel can be off by a larger one. A member with unlike atoms of an element gives the sort that its note names. Unless the quantity names an element, that atom can be of another element from one member to the next, as the one that binds comes first. Outside metals each face has its own zero, its vacuum level, so a change of binding energy between faces includes that of their potentials, and spectra wouldn't show it as it stands. Members can differ in their site and coverage, and their own records have the known errors."], "members": [{"member": "bare C54-TiSi₂(001)", "note": "3d5/2 of I in SiH2I2, bonded to Si, and to Ti of the surface; its sort is unchecked against measurements", "r²SCAN": 620.85, "RPBE": 620.78, "PBEsol": 620.78}, {"member": "bare CoSi₂(111), ending in a Si–Co–Si trilayer", "note": "3d5/2 of I in SiH2I2, bonded to Si, and to Co of the surface; its sort is unchecked against measurements", "r²SCAN": 620.46, "RPBE": 620.45, "PBEsol": 620.44}, {"member": "bare NiSi(010), in the setting Pnma, whose b is the shortest axis", "note": "3d5/2 of I in SiH2I2, bonded to Si, and to Si of the surface; its own record has a doubt; its sort is unchecked against measurements", "r²SCAN": 619.89, "RPBE": 619.9, "PBEsol": 619.88}, {"member": "bare NiAl(110)", "note": "3d5/2 of I in SiH2I2, bonded to 2 Ni of the surface; its own record has a doubt; its sort is unchecked against measurements", "r²SCAN": 620.03, "RPBE": 620.06, "PBEsol": 620.06}, {"member": "bare RuAl(110)", "note": "3d5/2 of I in SiH2I2, bonded to Si, and to Ru of the surface; its sort is unchecked against measurements", "r²SCAN": 620.72, "RPBE": 620.69, "PBEsol": 620.65}], "agreement": {"margin": 0.1, "all methods": {"on_each_member's_sign": {"agree": 5, "disagree": 0}, "on_each_pair's_order": {"agree": 9, "disagree": 0, "too_close_to_tell": 1}}, "RPBE against r²SCAN": {"on_each_member's_sign": {"agree": 5, "disagree": 0}, "on_each_pair's_order": {"agree": 9, "disagree": 0, "too_close_to_tell": 1}, "mean_difference": -0.014, "mean_absolute_difference_as_percent_of_the_mean_size": 0.0, "mean_absolute_difference_in_changes_between_members_as_percent_of_their_mean_size": 9.2}, "PBEsol against r²SCAN": {"on_each_member's_sign": {"agree": 5, "disagree": 0}, "on_each_pair's_order": {"agree": 10, "disagree": 0}, "mean_difference": -0.028, "mean_absolute_difference_as_percent_of_the_mean_size": 0.0, "mean_absolute_difference_in_changes_between_members_as_percent_of_their_mean_size": 10.0}}}, {"quantity": "shift from free SiH2I2's I bonded to Si, in eV", "methods_and_checks": ["Plane-wave PAW DFT in VASP 6.6.1, as the difference of total energies with and without a core hole, corrected on a surface for the hole's periodic images. Each functional takes the same structure, which r²SCAN+rVV10 in our DFT code relaxed, mostly from a learned potential's proposal. Each element's binding energies are tied to one measured line, so the functionals' agreement on their size shows little, and it's their changes between members that test them. The runs have a frozen core, and on our test molecules r²SCAN's 2p shifts of Al, Si, P and S were on average 6 to 7% larger than all-electron PySCF's, by up to 0.6 eV, and some metals' were off by as large a share or more. A small shift whose initial- and final-state parts nearly cancel can be off by a larger one. A member with unlike atoms of an element gives the sort that its note names. Unless the quantity names an element, that atom can be of another element from one member to the next, as the one that binds comes first. Outside metals each face has its own zero, its vacuum level, so a change of binding energy between faces includes that of their potentials, and spectra wouldn't show it as it stands. Members can differ in their site and coverage, and their own records have the known errors."], "members": [{"member": "bare C54-TiSi₂(001)", "note": "3d5/2 of I in SiH2I2, bonded to Si, and to Ti of the surface; counted from free SiH2I2's I bonded to Si; its sort is unchecked against measurements", "r²SCAN": -2.02, "RPBE": -2.15, "PBEsol": -2.02}, {"member": "bare CoSi₂(111), ending in a Si–Co–Si trilayer", "note": "3d5/2 of I in SiH2I2, bonded to Si, and to Co of the surface; counted from free SiH2I2's I bonded to Si; its sort is unchecked against measurements", "r²SCAN": -0.88, "RPBE": -1.08, "PBEsol": -1.01}, {"member": "bare NiSi(010), in the setting Pnma, whose b is the shortest axis", "note": "3d5/2 of I in SiH2I2, bonded to Si, and to Si of the surface; counted from free SiH2I2's I bonded to Si; its own record has a doubt; its sort is unchecked against measurements", "r²SCAN": -2.03, "RPBE": -2.15, "PBEsol": -2.04}, {"member": "bare NiAl(110)", "note": "3d5/2 of I in SiH2I2, bonded to 2 Ni of the surface; counted from free SiH2I2's I bonded to Si; its own record has a doubt; its sort is unchecked against measurements", "r²SCAN": -1.78, "RPBE": -1.92, "PBEsol": -1.78}, {"member": "bare RuAl(110)", "note": "3d5/2 of I in SiH2I2, bonded to Si, and to Ru of the surface; counted from free SiH2I2's I bonded to Si; its sort is unchecked against measurements", "r²SCAN": -1.17, "RPBE": -1.32, "PBEsol": -1.2}], "agreement": {"margin": 0.1, "all methods": {"on_each_member's_sign": {"agree": 5, "disagree": 0}, "on_each_pair's_order": {"agree": 9, "disagree": 0, "too_close_to_tell": 1}}, "RPBE against r²SCAN": {"on_each_member's_sign": {"agree": 5, "disagree": 0}, "on_each_pair's_order": {"agree": 9, "disagree": 0, "too_close_to_tell": 1}, "mean_difference": -0.148, "mean_absolute_difference_as_percent_of_the_mean_size": 9.4, "mean_absolute_difference_in_changes_between_members_as_percent_of_their_mean_size": 5.7}, "PBEsol against r²SCAN": {"on_each_member's_sign": {"agree": 5, "disagree": 0}, "on_each_pair's_order": {"agree": 9, "disagree": 0, "too_close_to_tell": 1}, "mean_difference": -0.034, "mean_absolute_difference_as_percent_of_the_mean_size": 2.2, "mean_absolute_difference_in_changes_between_members_as_percent_of_their_mean_size": 9.2}}}, {"quantity": "shift from the substrate's own line, of a surface atom that the species has changed, in eV", "methods_and_checks": ["Plane-wave PAW DFT in VASP 6.6.1, as the difference of total energies with and without a core hole, corrected on a surface for the hole's periodic images. Each functional takes the same structure, which r²SCAN+rVV10 in our DFT code relaxed, mostly from a learned potential's proposal. Each element's binding energies are tied to one measured line, so the functionals' agreement on their size shows little, and it's their changes between members that test them. The runs have a frozen core, and on our test molecules r²SCAN's 2p shifts of Al, Si, P and S were on average 6 to 7% larger than all-electron PySCF's, by up to 0.6 eV, and some metals' were off by as large a share or more. A small shift whose initial- and final-state parts nearly cancel can be off by a larger one. A member with unlike atoms of an element gives the sort that its note names. Unless the quantity names an element, that atom can be of another element from one member to the next, as the one that binds comes first. Outside metals each face has its own zero, its vacuum level, so a change of binding energy between faces includes that of their potentials, and spectra wouldn't show it as it stands. Members can differ in their site and coverage, and their own records have the known errors."], "members": [{"member": "bare C54-TiSi₂(001)", "note": "2p3/2 of surface Ti bonded to 8 Si, and to I of the species; its sort is unchecked against measurements", "r²SCAN": 0.48, "RPBE": 0.45, "PBEsol": 0.46}, {"member": "bare CoSi₂(111), ending in a Si–Co–Si trilayer", "note": "2p3/2 of surface Co bonded to 7 Si, and to I of the species; its sort is unchecked against measurements", "r²SCAN": -0.34, "RPBE": -0.35, "PBEsol": -0.32}, {"member": "bare NiSi(010), in the setting Pnma, whose b is the shortest axis", "note": "2p3/2 of surface Si bonded to 4 Ni and Si, and to Si of the species; its own record has a doubt; its sort is unchecked against measurements", "r²SCAN": -0.32, "RPBE": -0.32, "PBEsol": -0.29}, {"member": "bare NiAl(110)", "note": "2p3/2 of surface Ni bonded to 6 Al and 4 Ni, and to Si and I of the species; its own record has a doubt; its sort is unchecked against measurements", "r²SCAN": 0.2, "RPBE": 0.17, "PBEsol": 0.17}, {"member": "bare RuAl(110)", "note": "3d5/2 of surface Ru bonded to 6 Al and 4 Ru, and to I of the species; its sort is unchecked against measurements", "r²SCAN": 0.11, "RPBE": 0.1, "PBEsol": 0.11}], "agreement": {"margin": 0.1, "all methods": {"on_each_member's_sign": {"agree": 4, "disagree": 0, "too_close_to_tell": 1}, "on_each_pair's_order": {"agree": 8, "disagree": 0, "too_close_to_tell": 2}}, "RPBE against r²SCAN": {"on_each_member's_sign": {"agree": 4, "disagree": 0, "too_close_to_tell": 1}, "on_each_pair's_order": {"agree": 8, "disagree": 0, "too_close_to_tell": 2}, "mean_difference": -0.016, "mean_absolute_difference_as_percent_of_the_mean_size": 5.5, "mean_absolute_difference_in_changes_between_members_as_percent_of_their_mean_size": 3.7}, "PBEsol against r²SCAN": {"on_each_member's_sign": {"agree": 5, "disagree": 0}, "on_each_pair's_order": {"agree": 8, "disagree": 0, "too_close_to_tell": 2}, "mean_difference": 0.0, "mean_absolute_difference_as_percent_of_the_mean_size": 6.9, "mean_absolute_difference_in_changes_between_members_as_percent_of_their_mean_size": 7.4}}}]}